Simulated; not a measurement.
{"material": "A free film of tetragonal (P4₂/nmc) ZrO2 with (101) faces, 6 layers of cations thick, in a 1×2 cell, at its crystal's own lattice, bare, doped with 1 × (2 Y for Zr and 1 O vacancy) in the cell", "series": ["A free film of tetragonal (P4₂/nmc) ZrO2 with (101) faces, 6 layers of cations thick, at its crystal's own lattice, bare, doped with 1 × (2 Y for Zr and 1 O vacancy) in the cell. What changes is the cell, in which a larger one dilutes the dopants.", "A free film of a compound in the phase tetragonal (P4₂/nmc) with (101) faces, 6 layers of cations thick, in a 1×2 cell, at its crystal's own lattice, bare, doped with 1 × (2 Y for the host's cation and 1 O vacancy) in the cell. What changes is the compound.", "A free film of tetragonal (P4₂/nmc) ZrO2 with (101) faces, 6 layers of cations thick, in a 1×2 cell, at its crystal's own lattice, bare, doped with 1 × (a dopant's neutral group) in the cell. What changes is the dopant.", "A free film of ZrO2, 6 layers of cations thick, with 8 in each, at its crystal's own lattice, doped with 1 × (2 Y for Zr and 1 O vacancy) in the cell. What changes is the phase and its face."], "method": "Plane-wave PAW DFT in VASP 6.6.1, with static nuclei and a 600 eV cutoff, on a neutral periodic film of Zr46Y2O95 with 14 Å of vacuum and a dipole correction. It was cut from the crystal's r²SCAN+rVV10 structure (indexed on a cell of 3.595, 3.595 and 5.204 Å at 90.0°, 90.0° and 90.0°), with a face of 7.189 × 14.550 Å at 60.4°. Energies are on a 1×1 k-mesh that is shifted off Γ. Levels are on a 2×1 one with Γ, which can miss a band's edge, and so are HSE06's energies, as differences from r²SCAN+rVV10's. One-shot HSE06 is HSE06's energy and levels on r²SCAN+rVV10's orbitals, without self-consistency. There is no vibrational energy, substrate or electrode. The cell has 48 cation sites, 8 in each layer, so the dopants aren't dilute. At each depth the learned potential PET-MAD, with an electrostatic term of ours, searched their sites and surroundings, from the undoped film's r²SCAN+rVV10 structure. The dopants stay in the named layers of cations, or for an anion beside them, and anything that only balances their charge may lie about a layer further. The middle is only 2 layers under a face's, so it isn't the bulk. It is both central layers, which dopants may share, so the sign of the vacuum's step there can depend on which the search took. r²SCAN+rVV10 relaxed the lowest few, with every atom free and steps from PET-MAD, and the other functionals' values are single points on the lowest that keeps the phase, or failing that the lowest. For the solution energy the undoped film takes up 2 cations of bixbyite Y2O3 and gives off 2 cations of monoclinic ZrO2. By our own mark, a doped film keeps its phase if the bonds of the half of its cations that lie furthest from the dopants are, as vectors, within 0.16 Å of the undoped film's on average.", "known_errors": ["r²SCAN+rVV10's segregation energies, against 4 estimated from annealed surfaces (Y in ZrO2 and Al2O3, Ca in MgO and Mg in Al2O3): 143% off on average (our mark is 50%), and 3 are too large in size; 4 of 4 have the right sign. This missed our marks. Their trends across dopants, and the solution energies, are unchecked.", "The crystals' ionisation energies in HSE06, one-shot or self-consistent, against 9 from photoemission on oxides and GaN: 7% off on average (our mark is 10%), and 3 are too large in size; the changes between them are 71% off (mark 50%), and 24 of 27 go the right way. This missed our marks.", "A search with twice the effort, from another seed, found a lower form, by over 0.05 eV a cell, in 3 of 35 of the dopants' depths that keep their phase. The largest gain was 1.05 eV a cell, or 70% of their mean solution energy.", "In PBEsol, Quantum ESPRESSO's energies for each area differ from VASP's by 1.1% on average, in 82 of our bare films.", "On average over the 319 of our bare ZrO2 films that had both, one-shot HSE06 differs from self-consistent HSE06 by 0.2% in the energy for each area, +0.05 eV (+0.6%) in the ionisation energy and +0.12 eV (+2.4%) in the gap.", "A dopant's own empty level may be further off. One-shot gaps are wider than self-consistent ones by 10% in TiO2, 32% in CeO2, and within 5% of them in our other compounds that had both.", "A doped film often has several nearly tied forms, and which is lowest can change the vacuum's step by 1 eV, or as much as its whole size."], "thickness_at_the_crystal's_density_nm": 1.77, "segregation_energy_eV_per_Y": {"about": "The film's energy with the dopants there, over that with them in its middle.", "in the top layer": {"r²SCAN+rVV10": -0.88, "r²SCAN": -0.854, "PBEsol": -0.772, "LDA": -0.796, "one-shot HSE06": -0.849, "methods_agree_on_the_sign": "yes"}, "in the second layer": {"r²SCAN+rVV10": -0.605, "r²SCAN": -0.582, "PBEsol": -0.564, "LDA": -0.634, "one-shot HSE06": -0.579, "methods_agree_on_the_sign": "yes"}}, "about_the_edges": "Against the vacuum beside each face. The film's own edges are its last filled and first empty levels, wherever in the film they lie.", "the_undoped_film's_own_edges_eV": {"r²SCAN+rVV10": {"top": {"ionisation_energy": 7.34, "electron_affinity": 2.87}, "bottom": {"ionisation_energy": 7.34, "electron_affinity": 2.87}, "gap": 4.47}, "one-shot HSE06": {"top": {"ionisation_energy": 8.07, "electron_affinity": 2.39}, "bottom": {"ionisation_energy": 8.07, "electron_affinity": 2.38}, "gap": 5.68}}, "about_the_sites": "Coordinations are Hoppe's effective ones, with their weighted bond lengths, and charges are Bader's. A vacancy's place is the undoped film's O site that is left over when the others are paired with the doped film's anions. Those often move so that two or more sites share the vacancy, and another of them, a few Å away, could then as well have been given.", "with_the_dopants": {"in the top layer": {"search": "PET-MAD relaxed 801 starts, of which 0 left the phase, and r²SCAN+rVV10 relaxed 3. Of PET-MAD's starts, 5 came from the forms that like dopants or hosts take. The others ended +0.01 and +0.11 eV from this one.", "r²SCAN+rVV10_change_in_the_bonds_far_from_them_A": 0.03, "that_change_in_each_layer_from_the_top_A": [0.4, 0.21, 0.08, 0.03, 0.02, 0.03], "solution_energy_eV_per_Y": {"r²SCAN+rVV10": -0.835, "r²SCAN": -0.837, "PBEsol": -0.773, "LDA": -0.751, "one-shot HSE06": -0.861, "methods_agree_on_the_sign": "yes"}, "change_from_the_undoped_film_in_the_top's_vacuum_over_the_bottom's_eV": {"r²SCAN+rVV10": -0.4, "r²SCAN": -0.4, "PBEsol": -0.38, "LDA": -0.38}, "the_film's_own_edges_eV": {"r²SCAN+rVV10": {"top": {"ionisation_energy": 6.9, "electron_affinity": 2.45}, "bottom": {"ionisation_energy": 7.3, "electron_affinity": 2.84}, "gap": 4.46}, "one-shot HSE06": {"top": {"ionisation_energy": 7.66, "electron_affinity": 1.96}, "bottom": {"ionisation_energy": 8.05, "electron_affinity": 2.36}, "gap": 5.7}}, "r²SCAN+rVV10_sites": [{"what": "Y", "depth_under_the_top_layer_A": 0.04, "coordination": 6.2, "bond_A": 2.321, "bader_charge_e": 2.26}, {"what": "Y", "depth_under_the_top_layer_A": -0.02, "distances_to_those_before_A": [7.13], "coordination": 6.7, "bond_A": 2.351, "bader_charge_e": 2.27}, {"what": "O vacancy", "depth_under_the_top_layer_A": 0.7, "distances_to_those_before_A": [4.12, 4.33]}]}, "in the second layer": {"search": "PET-MAD relaxed 982 starts, of which 0 left the phase, and r²SCAN+rVV10 relaxed 5. Of PET-MAD's starts, 6 came from the forms that like dopants or hosts take. The others ended +0.03, +0.05, +0.05 and +0.06 eV from this one.", "r²SCAN+rVV10_change_in_the_bonds_far_from_them_A": 0.03, "that_change_in_each_layer_from_the_top_A": [0.37, 0.22, 0.09, 0.04, 0.02, 0.02], "solution_energy_eV_per_Y": {"r²SCAN+rVV10": -0.559, "r²SCAN": -0.565, "PBEsol": -0.565, "LDA": -0.588, "one-shot HSE06": -0.591, "methods_agree_on_the_sign": "yes"}, "change_from_the_undoped_film_in_the_top's_vacuum_over_the_bottom's_eV": {"r²SCAN+rVV10": -0.54, "r²SCAN": -0.54, "PBEsol": -0.49, "LDA": -0.5}, "the_film's_own_edges_eV": {"r²SCAN+rVV10": {"top": {"ionisation_energy": 6.79, "electron_affinity": 2.39}, "bottom": {"ionisation_energy": 7.33, "electron_affinity": 2.93}, "gap": 4.4}, "one-shot HSE06": {"top": {"ionisation_energy": 7.52, "electron_affinity": 1.9}, "bottom": {"ionisation_energy": 8.07, "electron_affinity": 2.44}, "gap": 5.62}}, "r²SCAN+rVV10_sites": [{"what": "Y", "depth_under_the_top_layer_A": 2.89, "coordination": 7.8, "bond_A": 2.336, "bader_charge_e": 2.26}, {"what": "Y", "depth_under_the_top_layer_A": 2.91, "distances_to_those_before_A": [3.65], "coordination": 7.8, "bond_A": 2.324, "bader_charge_e": 2.26}, {"what": "O vacancy", "depth_under_the_top_layer_A": 0.67, "distances_to_those_before_A": [3.96, 4.16]}]}, "in the middle": {"search": "PET-MAD relaxed 882 starts, of which 184 left the phase, and r²SCAN+rVV10 relaxed 3. Of PET-MAD's starts, 5 came from the forms that like dopants or hosts take. The others ended +0.08 and +0.13 eV from this one.", "r²SCAN+rVV10_change_in_the_bonds_far_from_them_A": 0.12, "that_change_in_each_layer_from_the_top_A": [0.17, 0.21, 0.29, 0.13, 0.09, 0.1], "solution_energy_eV_per_Y": {"r²SCAN+rVV10": 0.045, "r²SCAN": 0.017, "PBEsol": -0.001, "LDA": 0.045, "one-shot HSE06": -0.012, "methods_agree_on_the_sign": "too close to tell"}, "change_from_the_undoped_film_in_the_top's_vacuum_over_the_bottom's_eV": {"r²SCAN+rVV10": -0.22, "r²SCAN": -0.22, "PBEsol": -0.2, "LDA": -0.2}, "the_film's_own_edges_eV": {"r²SCAN+rVV10": {"top": {"ionisation_energy": 7.05, "electron_affinity": 2.69}, "bottom": {"ionisation_energy": 7.27, "electron_affinity": 2.9}, "gap": 4.37}, "one-shot HSE06": {"top": {"ionisation_energy": 7.79, "electron_affinity": 2.19}, "bottom": {"ionisation_energy": 8.01, "electron_affinity": 2.41}, "gap": 5.6}}, "r²SCAN+rVV10_sites": [{"what": "Y", "depth_under_the_top_layer_A": 5.93, "coordination": 7.8, "bond_A": 2.331, "bader_charge_e": 2.26}, {"what": "Y", "depth_under_the_top_layer_A": 5.91, "distances_to_those_before_A": [7.23], "coordination": 7.8, "bond_A": 2.324, "bader_charge_e": 2.26}, {"what": "O vacancy", "depth_under_the_top_layer_A": 5.35, "distances_to_those_before_A": [4.24, 4.07]}]}}, "r²SCAN+rVV10_structure_with_the_dopants_in_the_top_layer": {"cell_A": [[7.189, 0.0, 0.0], [7.189, 12.649, 0.0], [0.0, 0.0, 30.9]], "fractional_positions": {"O": "0.1537 0.6500 0.7733; 0.6401 0.6199 0.7665; 0.1148 0.1352 0.7629; 0.6401 0.3813 0.7624; 0.0884 0.3839 0.7565; 0.6614 0.0928 0.7550; 0.0865 0.8877 0.7541; 0.6568 0.8872 0.7539; 0.2712 0.4859 0.7148; 0.2836 0.9712 0.7135; 0.8198 0.6971 0.7100; 0.2922 0.2055 0.7086; 0.7958 0.2075 0.7085; 0.3147 0.6907 0.7070; 0.7392 0.4837 0.7066; 0.9392 0.8224 0.6725; 0.5044 0.0226 0.6681; 0.9573 0.0250 0.6679; 0.9402 0.3114 0.6674; 0.4482 0.8061 0.6666; 0.4379 0.3122 0.6646; 0.9659 0.5323 0.6597; 0.4536 0.5395 0.6460; 0.1210 0.1321 0.6291; 0.6122 0.1390 0.6210; 0.6165 0.6453 0.6184; 0.0838 0.6597 0.6184; 0.6415 0.8653 0.6122; 0.1390 0.8675 0.6116; 0.1283 0.3624 0.6109; 0.6510 0.3583 0.6104; 0.2838 0.9767 0.5738; 0.2658 0.4787 0.5735; 0.7791 0.9748 0.5705; 0.7711 0.4768 0.5698; 0.8221 0.1855 0.5663; 0.3082 0.1892 0.5661; 0.3082 0.6963 0.5629; 0.7995 0.6999 0.5595; 0.4475 0.3043 0.5280; 0.9454 0.3046 0.5253; 0.9467 0.8093 0.5238; 0.4388 0.8123 0.5229; 0.4662 0.5252 0.5153; 0.9758 0.5248 0.5152; 0.9869 0.0238 0.5149; 0.4793 0.0255 0.5148; 0.6197 0.1397 0.4776; 0.6057 0.6395 0.4768; 0.1064 0.6398 0.4768; 0.1187 0.1385 0.4765; 0.1504 0.3527 0.4691; 0.6455 0.3541 0.4689; 0.6476 0.8564 0.4671; 0.1450 0.8570 0.4659; 0.7808 0.4678 0.4307; 0.2782 0.4689 0.4297; 0.2867 0.9699 0.4287; 0.7834 0.9723 0.4284; 0.8220 0.1874 0.4195; 0.8060 0.6870 0.4195; 0.3252 0.1869 0.4195; 0.3069 0.6864 0.4193; 0.9599 0.3004 0.3815; 0.4609 0.3007 0.3811; 0.9409 0.8011 0.3809; 0.4435 0.8006 0.3808; 0.4823 0.5159 0.3728; 0.9771 0.5184 0.3727; 0.9889 0.0196 0.3718; 0.4875 0.0184 0.3714; 0.1081 0.6308 0.3336; 0.6336 0.1319 0.3329; 0.6048 0.6315 0.3329; 0.1337 0.1331 0.3323; 0.1636 0.3508 0.3242; 0.1386 0.8510 0.3240; 0.6696 0.3491 0.3231; 0.6361 0.8494 0.3230; 0.3046 0.4630 0.2874; 0.7733 0.9632 0.2871; 0.8065 0.4645 0.2864; 0.2678 0.9650 0.2859; 0.3024 0.6807 0.2789; 0.8097 0.6758 0.2789; 0.3398 0.1812 0.2785; 0.8417 0.1764 0.2780; 0.4441 0.7907 0.2371; 0.9784 0.2912 0.2369; 0.9406 0.7914 0.2368; 0.4791 0.2924 0.2366; 0.5152 0.5148 0.2289; 0.4598 0.0151 0.2287; 0.0299 0.5112 0.2272; 0.9513 0.0105 0.2267", "Zr": "0.4468 0.5531 0.7463; 0.9777 0.7860 0.7386; 0.9674 0.0515 0.7357; 0.4387 0.0511 0.7355; 0.9422 0.2998 0.7339; 0.9280 0.5389 0.7306; 0.7848 0.7153 0.6425; 0.2951 0.9587 0.6424; 0.2871 0.2154 0.6410; 0.2849 0.4634 0.6406; 0.2961 0.7106 0.6404; 0.7883 0.2123 0.6403; 0.7805 0.4619 0.6376; 0.7953 0.9595 0.6360; 0.1241 0.6275 0.5448; 0.6235 0.1276 0.5446; 0.6259 0.6271 0.5440; 0.1228 0.3770 0.5439; 0.1279 0.8760 0.5438; 0.6268 0.8753 0.5436; 0.6257 0.3775 0.5436; 0.1314 0.1221 0.5430; 0.9623 0.2883 0.4487; 0.9661 0.7873 0.4486; 0.9588 0.5396 0.4484; 0.4651 0.7885 0.4483; 0.4588 0.5389 0.4482; 0.4646 0.2868 0.4482; 0.9683 0.0382 0.4480; 0.4672 0.0382 0.4479; 0.2950 0.4507 0.3537; 0.8073 0.9509 0.3536; 0.7987 0.4491 0.3528; 0.3071 0.9495 0.3525; 0.3148 0.2019 0.3522; 0.2844 0.7028 0.3522; 0.8148 0.2012 0.3520; 0.7858 0.7017 0.3520; 0.6086 0.6143 0.2605; 0.1659 0.1151 0.2602; 0.1154 0.6108 0.2598; 0.6664 0.1107 0.2595; 0.1551 0.3679 0.2567; 0.1130 0.8680 0.2565; 0.6532 0.3677 0.2563; 0.6148 0.8682 0.2562", "Y": "0.4644 0.7958 0.7372; 0.4447 0.3065 0.7354"}}, "run_times": ["a crystal's r²SCAN+rVV10 relaxation in VASP, with steps from PET-MAD, 2 runs (12 atoms): 274 to 305 s each on 16 vCPUs (AMD EPYC).", "a search of the faces with the learned potential PET-MAD, 4 runs (72 to 144 atoms): 197 to 1,088 s each on 16 vCPUs (Intel Xeon).", "a film's r²SCAN+rVV10 relaxation in VASP, with steps from PET-MAD (72 atoms): 2,153 s on 16 vCPUs (AMD EPYC).", "a film's r²SCAN+rVV10 relaxation in VASP, with steps from PET-MAD, 17 runs (143 to 144 atoms): 1,236 to 2,957 s each on 32 vCPUs (AMD EPYC, Intel Xeon).", "a search of the dopants' sites with the learned potential PET-MAD, 12 runs (143 atoms): 681 to 1,570 s each on 32 vCPUs (AMD EPYC, Intel Xeon).", "a search of the dopants' sites with the learned potential PET-MAD, 6 runs (143 atoms): 93 to 284 s each on 8 vCPUs (AMD EPYC, Intel Xeon).", "a film's single points in VASP, in r²SCAN+rVV10, r²SCAN, PBEsol and the LDA, with Bader's charges by critic2, 4 runs (143 to 144 atoms): 2,605 to 7,055 s each on 32 vCPUs (AMD EPYC, Intel Xeon).", "a film's one-shot HSE06 single point in VASP, after one in r²SCAN+rVV10, 4 runs (143 to 144 atoms): 4,007 to 6,451 s each on 32 vCPUs (AMD EPYC).", "a crystal's single points in VASP, in r²SCAN+rVV10, r²SCAN, PBEsol and the LDA, with Bader's charges by critic2 (24 atoms): 411 s on 8 vCPUs (AMD EPYC).", "a crystal's one-shot HSE06 single point in VASP, after one in r²SCAN+rVV10, 2 runs (24 to 40 atoms): 273 to 751 s each on 16 vCPUs (AMD EPYC).", "a crystal's r²SCAN+rVV10 relaxation in VASP, with steps from PET-MAD (40 atoms): 1,171 s on 32 vCPUs (AMD EPYC).", "a crystal's single points in VASP, in r²SCAN+rVV10, r²SCAN, PBEsol and the LDA, with Bader's charges by critic2 (40 atoms): 1,337 s on 32 vCPUs (AMD EPYC).", "a crystal's single points in VASP, in r²SCAN+rVV10, r²SCAN, PBEsol and the LDA, with Bader's charges by critic2 (12 atoms): 179 s on 16 vCPUs (AMD EPYC).", "a crystal's one-shot HSE06 single point in VASP, after one in r²SCAN+rVV10 (12 atoms): 197 s on 8 vCPUs (AMD EPYC)."]}